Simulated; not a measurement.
{"formula": "Hf3Mn4Ge4", "space_group": "Immm", "property": "relaxed structure and formation energy", "method": {"name": "r²SCAN", "program": "dft", "known_error": "On magnetic metals in our tests, it missed measured formation enthalpies by 0.08 eV per atom and volumes by 2% on average. Its competing phases and elements may have used any of our builds. Put on one zero, their energies agreed within 0.13 meV per atom in nine of ten, but about one magnetic run in fifty ended in another state."}, "notes": ["A learned potential took the relaxation's first steps, and DFT finished it. No distortion of lower symmetry was looked for, except any that an order of spins or orbitals brings, so the crystal may be unstable against one.", "The values with spin–orbit coupling rest on a further run, with no atom moved and the spins started along c. All the others leave it out.", "The hull is built from a list of measured and predicted phases of these elements, in the same method. Most of those were relaxed by a learned potential and then loosely by DFT, which in a few left the potential's cell as it was.", "In our tests the cohesive energies of 22 transition metals missed by 0.4 eV per atom on average, and a compound carries its elements' errors in proportion.", "The states at the Fermi level are averaged over about 0.1 eV.", "A label such as Hf1 counts that element's sites, in the structure's order.", "The formation energy is relative to hcp Hf, antiferromagnetic δ-Mn (lower in r²SCAN than its usual form) and diamond Ge.", "Our list of phases has no other structure of this formula, so none was compared.", "r²SCAN can give a metal moments that are too large, or that the real one lacks, and can choose the wrong order.", "r²SCAN's large moments on Mn made several metals' volumes over 5% too large in our tests."], "structure": {"cell": {"a": 3.874, "b": 6.957, "c": 13.229}, "sites": [["Hf", "2a", 0, 0, 0], ["Hf", "4j", 0.5, 0, 0.3776], ["Mn", "8l", 0, 0.3046, 0.3256], ["Ge", "4h", 0, 0.1955, 0.5], ["Ge", "4i", 0, 0, 0.2204]], "relaxed_in": "r²SCAN", "before_relaxation": {"source": "a calculated one from the Open Quantum Materials Database", "space_group": "Immm", "cell": {"a": 3.779, "b": 6.917, "c": 13.132}, "sites": [["Hf", "2a", 0, 0, 0], ["Hf", "4j", 0.5, 0, 0.3751], ["Mn", "8l", 0, 0.3006, 0.3229], ["Ge", "4h", 0, 0.1987, 0.5], ["Ge", "4i", 0, 0, 0.2193]]}}, "values": {"formation_energy_eV_per_atom": -0.473, "energy_above_hull_meV_per_atom": 71, "cohesive_energy_eV_per_atom": 4.79, "band_gap_eV": 0.0, "states_at_fermi_level_per_eV_per_atom": 0.43, "unenhanced_sommerfeld_coefficient_mJ_per_K2_per_mol_of_atoms": 1.01, "density_g_per_cm3": 9.74, "volume_Å3_per_atom": 16.21, "magnetic_order": "antiferromagnetic", "kind_of_order_is_decided_in_this_method": true, "net_moment_μB_per_formula_unit": 0.0, "formation_energy_with_spin_orbit_eV_per_atom": -0.473, "band_gap_with_spin_orbit_eV": 0.0, "states_at_fermi_level_with_spin_orbit_per_eV_per_atom": 0.43, "dimensions_of_bonding": 3, "is_polar": false, "nearest_neighbours_Å": {"Mn–Ge": 2.43, "Hf–Ge": 2.84}, "neighbours": {"Hf1": "6 Ge (4 at 2.87 and 2 at 2.92 Å) and 8 Mn at 3.31 Å", "Hf2": "6 Ge (2 at 2.84 and 4 at 2.87 Å), 6 Mn (4 at 2.95 and 2 at 3.01 Å) and 1 Hf at 3.24 Å", "Mn": "4 Ge (1 at 2.43, 2 at 2.44 and 1 at 2.53 Å), 3 Mn (1 at 2.72 and 2 at 2.89 Å) and 5 Hf (2 at 2.95, 1 at 3.01 and 2 at 3.31 Å)", "Ge1": "2 Mn at 2.43 Å (144° apart), 1 Ge at 2.72 Å and 6 Hf at 2.87 Å", "Ge2": "6 Mn (4 at 2.44 and 2 at 2.53 Å) and 3 Hf (2 at 2.84 and 1 at 2.92 Å)"}, "lowest_mixture_of_other_formulas": [{"formula": "HfMnGe", "space_group": "P-62m", "share_of_atoms": 0.818, "formation_energy_eV_per_atom": -0.632, "structure_is_from": "the Materials Project"}, {"formula": "Mn5Ge3", "space_group": "P6_3/mcm", "share_of_atoms": 0.145, "formation_energy_eV_per_atom": -0.193, "structure_is_from": "the Materials Project"}, {"formula": "Ge", "share_of_atoms": 0.036}], "energy_above_that_mixture_meV_per_atom": 71}, "notes_on_the_results": {"notes": ["The relaxed crystal is itself among the listed phases, one built by analogy with a form of Hf₃Ni₄Ge₄."]}, "run_times": {"relaxation_and_ground_state": ["The learned potential PET-OMat, first guess at the structure, which DFT may not use (11 atoms): 8 s on 4 vCPUs (Intel Xeon).", "r²SCAN single point, 2 runs (11 atoms): 17 s (48 k-points, spin-polarised) and 17 s (288 k-points, light settings) on 4 vCPUs (Intel Xeon).", "r²SCAN single point, 20 runs (spin-polarised): from 8 s (11 atoms, 288 k-points, light settings) to 84 s (22 atoms, 252 k-points) on 16 vCPUs, summing to 9.3 min.", "r²SCAN relaxation, 3 runs (spin-polarised, 6 steps): from 16 s (11 atoms, 240 k-points) to 80 s (22 atoms, 108 k-points) on 16 vCPUs (AMD EPYC), summing to 2.1 min.", "r²SCAN single point with band energies (22 atoms, 252 k-points, bands at 147 k-points, spin-polarised): 88 s on 16 vCPUs (AMD EPYC).", "r²SCAN single point with density of states (22 atoms, 64 k-points, 512-point k-mesh for the density of states, spin-polarised): 28 s on 16 vCPUs (AMD EPYC).", "r²SCAN+SOC single point with density of states (22 atoms, 64 k-points, 512-point k-mesh for the density of states): 2.3 min on 16 vCPUs (AMD EPYC).", "Together these used 4.2 vCPU-hours."]}}